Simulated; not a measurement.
{"series": "Cu (in place of Ru) paired with another guest in RuAl", "what_changes": "the other guest", "about": "These values are gathered from the members' own records, and the series may have further members that aren't given here. A pair of members is compared in the methods that have both. The methods disagree on it if two put it in opposite orders, each by more than any stated margin, and it's otherwise too close to tell if one is within that margin. Signs are counted likewise. A percentage is null where the mean size is within the margin. Agreement between methods doesn't show that they're right.", "quantities": [{"quantity": "the greatest binding energy among the forms calculated, positive where the two attract, in eV", "methods_and_checks": ["Plane-wave PAW DFT in VASP 6.6.1, at 0 K and with no zero-point energy, in one periodic supercell of the ideal crystal. The learned potential PET-MAD proposed starts, and r²SCAN relaxed them. PBEsol and RPBE are single points on those structures, scaled to each one's own volume, and might themselves prefer others. All three share r²SCAN's corrections for a denser k-mesh and for elastic images. Against five measured pairs of substitutional metals in Cu and Ag, r²SCAN's mean error is 0.03 eV (29%), and it missed our mark on their differences, so close members may be out of order. It binds six measured pairs with interstitial guests in Nb and Ta 8 to 80% too weakly, which met our mark for two interstitials, and missed it for an interstitial with a substitutional guest. Compounds haven't been checked. In three tests in Al and Cu, a larger cell moved r²SCAN's values by 0.001 to 0.08 eV (2 to 60%)."], "members": [{"member": "C (between the sites)", "note": "r²SCAN's are 4.70 Å apart.", "r²SCAN": -0.074, "PBEsol": -0.07, "RPBE": -0.069}, {"member": "Cu (in place of Ru)", "note": "r²SCAN's are 3.08 Å apart.", "r²SCAN": -0.011, "PBEsol": 0.017, "RPBE": 0.019}, {"member": "N (between the sites)", "note": "r²SCAN's are 4.69 Å apart.", "r²SCAN": -0.07, "PBEsol": -0.067, "RPBE": -0.062}, {"member": "O (between the sites)", "note": "r²SCAN's are 2.31 Å apart. Its own record lists doubts.", "r²SCAN": 0.07, "PBEsol": 0.075, "RPBE": 0.135}], "agreement": {"margin": 0.02, "all methods": {"on_each_member's_sign": {"agree": 3, "disagree": 0, "too_close_to_tell": 1}, "on_each_pair's_order": {"agree": 5, "disagree": 0, "too_close_to_tell": 1}}, "PBEsol against r²SCAN": {"on_each_member's_sign": {"agree": 3, "disagree": 0, "too_close_to_tell": 1}, "on_each_pair's_order": {"agree": 5, "disagree": 0, "too_close_to_tell": 1}, "mean_difference": 0.01, "mean_absolute_difference_as_percent_of_the_mean_size": 17.8, "mean_absolute_difference_in_changes_between_members_as_percent_of_their_mean_size": 15.5}, "RPBE against r²SCAN": {"on_each_member's_sign": {"agree": 3, "disagree": 0, "too_close_to_tell": 1}, "on_each_pair's_order": {"agree": 5, "disagree": 0, "too_close_to_tell": 1}, "mean_difference": 0.027, "mean_absolute_difference_as_percent_of_the_mean_size": 48.0, "mean_absolute_difference_in_changes_between_members_as_percent_of_their_mean_size": 41.1}}}, {"quantity": "the binding energy of the closest form calculated (r²SCAN's lowest of any within 0.15 Å of the least distance), positive where the two attract, in eV", "methods_and_checks": ["Plane-wave PAW DFT in VASP 6.6.1, at 0 K and with no zero-point energy, in one periodic supercell of the ideal crystal. The learned potential PET-MAD proposed starts, and r²SCAN relaxed them. PBEsol and RPBE are single points on those structures, scaled to each one's own volume, and might themselves prefer others. All three share r²SCAN's corrections for a denser k-mesh and for elastic images. Against five measured pairs of substitutional metals in Cu and Ag, r²SCAN's mean error is 0.03 eV (29%), and it missed our mark on their differences, so close members may be out of order. It binds six measured pairs with interstitial guests in Nb and Ta 8 to 80% too weakly, which met our mark for two interstitials, and missed it for an interstitial with a substitutional guest. Compounds haven't been checked. In three tests in Al and Cu, a larger cell moved r²SCAN's values by 0.001 to 0.08 eV (2 to 60%)."], "members": [{"member": "C (between the sites)", "note": "r²SCAN's are 2.25 Å apart.", "r²SCAN": -0.359, "PBEsol": -0.396, "RPBE": -0.331}, {"member": "Cu (in place of Ru)", "note": "r²SCAN's are 3.08 Å apart.", "r²SCAN": -0.011, "PBEsol": 0.017, "RPBE": 0.019}, {"member": "N (between the sites)", "note": "r²SCAN's are 2.18 Å apart.", "r²SCAN": -0.243, "PBEsol": -0.253, "RPBE": -0.204}, {"member": "O (between the sites)", "note": "r²SCAN's are 2.31 Å apart. Its own record lists doubts.", "r²SCAN": 0.07, "PBEsol": 0.075, "RPBE": 0.135}], "agreement": {"margin": 0.02, "all methods": {"on_each_member's_sign": {"agree": 3, "disagree": 0, "too_close_to_tell": 1}, "on_each_pair's_order": {"agree": 6, "disagree": 0}}, "PBEsol against r²SCAN": {"on_each_member's_sign": {"agree": 3, "disagree": 0, "too_close_to_tell": 1}, "on_each_pair's_order": {"agree": 6, "disagree": 0}, "mean_difference": -0.0035, "mean_absolute_difference_as_percent_of_the_mean_size": 11.7, "mean_absolute_difference_in_changes_between_members_as_percent_of_their_mean_size": 13.8}, "RPBE against r²SCAN": {"on_each_member's_sign": {"agree": 3, "disagree": 0, "too_close_to_tell": 1}, "on_each_pair's_order": {"agree": 6, "disagree": 0}, "mean_difference": 0.0405, "mean_absolute_difference_as_percent_of_the_mean_size": 23.7, "mean_absolute_difference_in_changes_between_members_as_percent_of_their_mean_size": 7.9}}}]}